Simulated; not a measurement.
{"formula": "CuScS2", "space_group": "C2/m", "property": "band gap under pressure", "method": {"name": "r²SCAN, from cells of slightly less and more volume with the shape and atoms relaxed, at 0 K", "program": "dft", "known_error": "In our tests of r²SCAN on nine mostly stiff crystals without moments, the gap's dE/d ln V was on average 1.0 eV from the measured one and its dE/dP 7 meV per GPa, though a soft crystal's error per GPa can be many times that."}, "notes": ["The remaining notes are on the crystal's structure and ground state.", "r²SCAN puts Cu's and Ag's filled d levels too high, so such a compound's gap is typically 0.6 to 1.1 eV too narrow, and can close."], "values": {"gap_slope_with_pressure_meV_per_GPa": -26.8, "gap_slope_with_log_volume_eV": 2.02, "least_direct_gap_slope_with_log_volume_eV": 1.99, "hydrostatic_bulk_modulus_GPa": 75.3}, "structure": {"cell": {"a": 13.703, "b": 3.73, "c": 6.441, "beta": 118.02}, "sites": [["Cu", "4i", 0.0573, 0, 0.3806], ["Sc", "4i", 0.2522, 0, 0.2557], ["S", "4i", 0.1316, 0, 0.7979], ["S", "4i", 0.3713, 0, 0.7061]], "relaxed_in": "r²SCAN", "starting_structure": "a guess, made by putting other elements into another crystal's structure, and relaxing or resizing it with learned potentials"}, "ground_state": {"method": "r²SCAN", "program": "dft", "energy_above_hull_meV_per_atom": 0, "band_gap_eV": 1.21, "magnetic_order": "none"}, "notes_on_the_results": {"notes": ["With 2% less and more volume (steps of 0.02 in ln V), and the shape and atoms relaxed, the pressure changes by +1.57 and −1.45 GPa, which is a bulk modulus of 75.3 GPa. Each 1% of volume changes a by 0.23%, b by 0.28% and c by 0.41%, and the angles too.", "The r²SCAN gap changes by −42 meV when squeezed and by +38 meV when stretched, so dE/d ln V is 2.02 eV and dE/dP is −26.8 meV per GPa.", "The least direct gap changes by −41 meV when squeezed and by +38 meV when stretched, so its dE/d ln V is 1.99 eV and its dE/dP is −26.4 meV per GPa."]}, "run_times": {"this_property": ["r²SCAN relaxation in a fixed cell, 9 runs (8 atoms, 240 k-points): from 6 s (1 step) to 12 s (4 steps) on 16 vCPUs (AMD EPYC), summing to 77 s.", "r²SCAN single point with band energies, 3 runs (8 atoms, 60 k-points, bands at 74 k-points): 11 s each on 4 vCPUs (AMD EPYC), summing to 33 s.", "Together these used 23 vCPU-minutes."]}}